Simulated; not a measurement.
{"material": "RbBi2", "space_group": "Fd-3m (227)", "method": "Plane-wave PAW DFT in our DFT code, on a perfect, fully ordered crystal, which may really be disordered, or stable only at another pressure or temperature. The main method, r²SCAN, relaxed it at 0 K within its space group, and searched its primitive cell for a lower electronic or magnetic state. Its Fermi surface is in r²SCAN, PBEsol, LAK (the meta-GGA of Lebeda, Aschebrock and Kümmel), HSE06 and r²SCAN with spin–orbit coupling, all from that structure and any moments, with no further search. Spin–orbit coupling is left out unless it's named. The interpolated bands were cut into sheets at a row of energies, for a thermal mean at 295 K, and Chambers's formula was summed over the electrons' semiclassical orbits on them, without magnetic breakdown. Except in any section on phonons, the scattering isn't calculated. Every state is assumed to have either the same mean free path λ or the same relaxation time, whose size then cancels from the weak-field Hall coefficient. In r²SCAN, PBEsol, LAK, HSE06 and r²SCAN with spin–orbit coupling the sheets are the program's coarser ones, since the run with the usual ones failed. The Hall tensors for assumed scattering in r²SCAN, PBEsol, LAK, HSE06 and r²SCAN with spin–orbit coupling, at 295 K, and any bands' parts of them, come instead from further runs, in which our own code summed the weak-field limit of Chambers's formula over the sheets' triangles, with no orbits. Those sheets were cut at the usual accuracy, though in r²SCAN, PBEsol, LAK and HSE06 without the program's optional refinement.", "definitions": "The Hall tensor R is that of E = (R B) × J, and is negative for electrons. Its mean is a third of its trace. The Hall density is 1/|eR|, from that mean, and counts the carriers only for a single round pocket. ρλ is the resistivity times an equal path, and its mean is that of the mean conductivity. The Hall mobility is the size of the mean R over the mean resistivity, so in an anisotropic metal it mixes directions. It's left out where the anisotropy is extreme, or puts it above the mobility for every choice of axes. The ballistic conductance is per area of the named plane. x lies along a, y in the plane of a and b, and z at right angles to both.", "tests": "Our tests, as shares of a Hall tensor's largest component (or of 0.5e-10 m³/C, if that is more), for assumed scattering: in the main method, finer meshes and sheets moved about 4,000 metals' tensors at 0 K by a median 0.3%, about one in 100 by over 10%, and the worst by 56%. Our own sum over the triangles stands in for the orbits where the usual sheets failed, where ρλ differs over tenfold between directions, or where the tensors at 0 and 295 K lie very far apart. In PBEsol, VASP with BoltzTraP2 repeated 131 cells of up to 8 atoms within a median 2.5% for equal paths and 5% for equal times, though a tenth were over about 20% off, and the worst 73%. The finer settings moved the mean transverse magnetoresistance at 100 T nm by a median 0.3% of itself and up to 20%, where it's over 0.001%. HSE06's k-mesh is twice as coarse as the others', and neither it nor the phonons' meshes were tested.", "lab_check": "Our Hall coefficients missed their lab check, which was fixed beforehand for equal paths. In 15 nonmagnetic compounds at room temperature, two of them silicides and none an aluminide, the main method's differed from the measured ones by a median 59%, with one sign wrong, and 5 of 14 elements' signs were wrong too. For equal times the compounds' differed by 57%, with no sign wrong. With the phonons' own scattering they differed by 39%, with no sign wrong, in the 14 that gave a value. Most of the measurements are of films or were read off figures, and three doubtful ones were left out. Other studies of three of our worst misses, which we looked for only afterwards, differ from those used by up to tenfold and lie nearer to ours, so these figures may overstate our errors up to twofold.", "series": ["Crystals in Fd-3m with 4 Bi and 2 X in the primitive cell: Hall coefficients"], "doubts": ["Dispersion may matter to its structure, and was left out, so any weakly bound layers or chains may lie too far apart.", "Some of these results are doubtful; see the notes after them."], "with_the_phonons'_scattering": "Its phonons weren't calculated, so its stability is unchecked too.", "Hall_coefficient_at_295_K_for_assumed_scattering_1e-10_m3_C": {"r²SCAN": {"equal_mean_free_paths": -0.554, "equal_relaxation_times": -0.794}, "PBEsol": {"equal_mean_free_paths": -0.617, "equal_relaxation_times": -0.431}, "LAK": {"equal_mean_free_paths": -0.554, "equal_relaxation_times": -0.783}, "HSE06": {"equal_mean_free_paths": -0.578, "equal_relaxation_times": -0.722}, "r²SCAN with spin–orbit coupling": {"equal_mean_free_paths": -3.17, "equal_relaxation_times": -0.615}}, "its_mean_for_equal_paths": {"sign": "All 5 methods with a value have it negative, though they share that assumption.", "range_across_methods_1e-10_m3_C": 2.62, "as_percent_of_their_mean_size": 240.0}, "from_that_mean": {"r²SCAN": {"sign": "as of electrons", "Hall_density_1e22_per_cm3": 11.3, "Hall_density_per_atom": 4.19, "Hall_mobility_for_each_nm_of_path_cm2_V_s": 0.375}, "PBEsol": {"sign": "as of electrons", "Hall_density_1e22_per_cm3": 10.1, "Hall_density_per_atom": 3.76, "Hall_mobility_for_each_nm_of_path_cm2_V_s": 0.41}, "LAK": {"sign": "as of electrons", "Hall_density_1e22_per_cm3": 11.3, "Hall_density_per_atom": 4.18, "Hall_mobility_for_each_nm_of_path_cm2_V_s": 0.381}, "HSE06": {"sign": "as of electrons", "Hall_density_1e22_per_cm3": 10.8, "Hall_density_per_atom": 4.01, "Hall_mobility_for_each_nm_of_path_cm2_V_s": 0.388}, "r²SCAN with spin–orbit coupling": {"sign": "as of electrons", "Hall_density_1e22_per_cm3": 1.97, "Hall_density_per_atom": 0.731, "Hall_mobility_for_each_nm_of_path_cm2_V_s": 1.47}}, "by_band_in_r²SCAN_for_equal_paths": {"about": "The bands near the Fermi level, upwards in energy, but for those with next to no part. Two that a screw axis sticks together on a face of the zone count as one.", "bands": [{"percent_of_the_conductivity": 36.0, "part_of_the_mean_Hall_coefficient_1e-10_m3_C": 4.37}, {"percent_of_the_conductivity": 53.6, "part_of_the_mean_Hall_coefficient_1e-10_m3_C": -2.28}, {"percent_of_the_conductivity": 8.0, "part_of_the_mean_Hall_coefficient_1e-10_m3_C": -1.97}, {"percent_of_the_conductivity": 2.3, "part_of_the_mean_Hall_coefficient_1e-10_m3_C": -0.671}]}, "magnetoresistance": {"about": "The rise of the resistivity in a field, in % and to no finer than 0.001, for equal paths. It depends only on the field times the path. A mean is over fields and currents along x, y and z. These values have no lab check.", "transverse_mean": {"r²SCAN": {"100 T nm": 3.6, "1000 T nm": 80.0}, "PBEsol": {"100 T nm": 3.4, "1000 T nm": 79.0}, "LAK": {"100 T nm": 3.7, "1000 T nm": 81.0}, "HSE06": {"100 T nm": 3.6, "1000 T nm": 80.0}, "r²SCAN with spin–orbit coupling": {"100 T nm": 1.4, "1000 T nm": 49.0}}, "longitudinal_mean": {"r²SCAN": {"100 T nm": 2.4, "1000 T nm": 46.0}, "PBEsol": {"100 T nm": 2.3, "1000 T nm": 45.0}, "LAK": {"100 T nm": 2.5, "1000 T nm": 46.0}, "HSE06": {"100 T nm": 2.4, "1000 T nm": 46.0}, "r²SCAN with spin–orbit coupling": {"100 T nm": 1.4, "1000 T nm": 46.0}}}, "Fermi_surface": {"r²SCAN": {"rho_lambda_1e-16_ohm_m2": 14.8, "mean_speed_1e5_m_s": 12.0, "ballistic_conductance_1e15_S_m2": {"(001)": 0.504, "(110)": 0.513, "(111)": 0.458}}, "PBEsol": {"rho_lambda_1e-16_ohm_m2": 15.1, "mean_speed_1e5_m_s": 11.1, "ballistic_conductance_1e15_S_m2": {"(001)": 0.496, "(110)": 0.502, "(111)": 0.451}}, "LAK": {"rho_lambda_1e-16_ohm_m2": 14.5, "mean_speed_1e5_m_s": 12.4, "ballistic_conductance_1e15_S_m2": {"(001)": 0.512, "(110)": 0.521, "(111)": 0.464}}, "HSE06": {"rho_lambda_1e-16_ohm_m2": 14.9, "mean_speed_1e5_m_s": 12.9, "ballistic_conductance_1e15_S_m2": {"(001)": 0.5, "(110)": 0.508, "(111)": 0.455}}, "r²SCAN with spin–orbit coupling": {"rho_lambda_1e-16_ohm_m2": 21.5, "mean_speed_1e5_m_s": 8.79, "ballistic_conductance_1e15_S_m2": {"(001)": 0.345, "(110)": 0.35, "(111)": 0.328}}}, "at_0_K": {"Hall_coefficient_1e-10_m3_C": {"r²SCAN": {"equal_mean_free_paths": -0.55, "equal_relaxation_times": -0.779}}, "largest_change_of_a_component_with_finer_meshes_and_sheets_in_r²SCAN": {"equal_mean_free_paths": {"1e-10_m3_C": 0.001, "percent_of_the_largest_component": 0.2}, "equal_relaxation_times": {"1e-10_m3_C": 0.003, "percent_of_the_largest_component": 0.4}}}, "copper_calculated_likewise": {"Hall_coefficient_at_295_K_1e-10_m3_C": {"with_the_phonons'_scattering": {"r²SCAN": -0.399, "PBEsol": -0.389, "RPBE": -0.477}, "equal_mean_free_paths": {"r²SCAN": -0.357, "PBEsol": -0.358, "LAK": -0.35, "HSE06": -0.375}, "equal_relaxation_times": {"r²SCAN": -0.452, "PBEsol": -0.453, "LAK": -0.444, "HSE06": -0.472}}, "transverse_magnetoresistance_at_100_T_nm_percent": {"r²SCAN": 0.027, "PBEsol": 0.027, "LAK": 0.027, "HSE06": 0.028}}, "structure_in_r²SCAN": {"conventional_cell": {"lengths_A": [9.6224, 9.6224, 9.6224], "angles_deg": [90.0, 90.0, 90.0]}, "primitive_vectors_A": [[0.0, 4.8112, 4.8112], [4.8112, 0.0, 4.8112], [4.8112, 4.8112, 0.0]], "fractional_sites": [["Rb", 0.75, 0.75, 0.75], ["Rb", 0.5, 0.5, 0.5], ["Bi", 0.125, 0.125, 0.125], ["Bi", 0.125, 0.125, 0.625], ["Bi", 0.125, 0.625, 0.125], ["Bi", 0.625, 0.125, 0.125]]}, "notes_on_the_results": {"doubts": ["In HSE06 the program warned of a possible lower state, with a gap or unpaired spins, though true metals can get that warning too. None was searched for.", "In r²SCAN its bands' parts of the mean Hall coefficient for equal paths nearly cancel, so unequal scattering could change even its sign."]}, "run_times": ["r²SCAN relaxation of the crystal, with a search for lower electronic states, in our DFT code (6 atoms): 21 s on 32 vCPUs (AMD EPYC).", "r²SCAN Fermi sheets at 295 K, with their orbits in a magnetic field, in our DFT code, in which at least one calculation stopped for want of memory: 36 s on 16 vCPUs (Intel Xeon).", "r²SCAN Fermi sheets at 295 K, with their orbits in a magnetic field, in our DFT code (6 atoms): 72 s on 16 vCPUs (Intel Xeon).", "r²SCAN Fermi sheets at 0 K, with their orbits in a magnetic field, in our DFT code, 2 runs (6 atoms): 40 to 42 s each on 16 vCPUs (AMD EPYC, Intel Xeon).", "PBEsol Fermi sheets at 295 K, with their orbits in a magnetic field, in our DFT code, in which at least one calculation stopped for want of memory: 26 s on 16 vCPUs (AMD EPYC).", "PBEsol Fermi sheets at 295 K, with their orbits in a magnetic field, in our DFT code (6 atoms): 50 s on 16 vCPUs (Intel Xeon).", "LAK Fermi sheets at 295 K, with their orbits in a magnetic field, in our DFT code, in which at least one calculation stopped for want of memory: 82 s on 16 vCPUs (Intel Xeon).", "LAK Fermi sheets at 295 K, with their orbits in a magnetic field, in our DFT code (6 atoms): 96 s on 16 vCPUs (Intel Xeon).", "HSE06 Fermi sheets at 295 K, with their orbits in a magnetic field, in our DFT code, in which at least one calculation stopped for want of memory: 45 s on 16 vCPUs (AMD EPYC).", "HSE06 Fermi sheets at 295 K, with their orbits in a magnetic field, in our DFT code (6 atoms): 51 s on 16 vCPUs (AMD EPYC).", "r²SCAN with spin–orbit coupling Fermi sheets at 295 K, with their orbits in a magnetic field, in our DFT code, in which at least one calculation stopped for want of memory: 50 s on 16 vCPUs (Intel Xeon).", "r²SCAN with spin–orbit coupling Fermi sheets at 295 K, with their orbits in a magnetic field, in our DFT code (6 atoms): 39 s on 16 vCPUs (Intel Xeon).", "r²SCAN Fermi sheets at 295 K, for the sum over their triangles, in our DFT code (6 atoms): 65 s on 16 vCPUs (Intel Xeon).", "PBEsol Fermi sheets at 295 K, for the sum over their triangles, in our DFT code (6 atoms): 17 s on 16 vCPUs (AMD EPYC).", "LAK Fermi sheets at 295 K, for the sum over their triangles, in our DFT code (6 atoms): 23 s on 16 vCPUs (AMD EPYC).", "HSE06 Fermi sheets at 295 K, for the sum over their triangles, in our DFT code (6 atoms): 79 s on 16 vCPUs (Intel Xeon).", "r²SCAN with spin–orbit coupling Fermi sheets at 295 K, for the sum over their triangles, in our DFT code, 2 runs (6 atoms): 40 to 254 s each on 16 vCPUs (AMD EPYC, Intel Xeon)."]}